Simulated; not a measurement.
{"material": "amorphous SiO₂/largely crystalline HfO₂ with an oxide layer of 75% La and 25% Hg", "family": "dipole layers between amorphous silica and largely crystalline hafnia", "design": {"dopant": "La", "codopant": "Hg", "share": 25}, "added_cations_1e14_per_cm2": {"Hg": 1.81, "La": 5.44}, "method": "Learned potentials made this structure. NEP89 quenched the two films, and PET-MAD relaxed them, and then, with every mass set to 25 u, melted the middle of the stack at 5000 K, held it at 3200 K for 4.5 ps, cooled it to 1400 K in 9 ps and then to 100 K, and relaxed it. r²SCAN at 500 eV (PAW, Γ point, dipole correction) then relaxed it for up to 12 steps, towards 0.12 eV/Å. Atoms tagged 0 stayed where the potentials put them, and those tagged 2 moved as one body. The undoped stacks' and crystalline oxides' values were calculated beforehand in the DFT code, with the same PAW files. A threshold shift is the vacuum step of a blank, which is the same stack with a layer of HfO₂, less this stack's.", "check_against_measurements": "This method missed its check: for six elements, differences between mean shifts were 0.32 V off, where 0.25 was allowed and predicting no change gives 0.44. That supports a large change's direction, and not its size. The other quantities are unchecked. No measured shift was compared for Hg.", "limits": "There is no silicon channel, gate metal or fixed charge, and the layer was put at the interface by hand. The potentials have no explicit long-range electrostatics. PET-MAD's energies favour large dipoles more than r²SCAN's do, so it probably exaggerates differences between layers. The slab's free faces can set its gap. The melt's height is fixed by an assumed volume for each oxide, which the added thickness mostly repeats.", "note": "This is one small glass. Its step scatters from glass to glass by 0.6 to 1.2 V, depending on the layer, so only the mean of many is a prediction. A state's shares are as the DFT code divides it among the atoms, and another division would give other shares.", "zero_of_the_shifts": "The blank only adds HfO₂ to HfO₂, which should shift nothing, yet its vacuum step lies 0.26 ± 0.05 V from that of the stack with no layer, for an unknown cause. So the zero of these shifts is unsure by about that much, and those from the blank were mostly more negative than the measured ones.", "threshold_shift_of_all_cells_V": {"mean": -0.756, "standard_error": 0.068, "cells": 102, "mean_from_the_stack_with_no_layer": -0.483}, "r2SCAN": {"vacuum_step_hafnia_less_silica_eV": -0.385, "slab_gap_eV": 0.566, "highest_filled_state_shares": {"O": 0.95, "Si": 0.0, "Hf": 0.02, "La": 0.03, "Hg": 0.0}, "lowest_empty_state_shares": {"O": 0.47, "Si": 0.03, "Hf": 0.0, "La": 0.01, "Hg": 0.5}, "threshold_shift_V": -1.295, "largest_force_left_eV_per_angstrom": 0.896, "dopants": {"Hg": {"effective_coordination_number": 3.3, "oxygen_bond_angstrom": 2.274, "share_of_its_oxygens_on_Si": 0.5, "share_of_its_oxygens_on_Hf": 0.33}, "La": {"effective_coordination_number": 5.25, "oxygen_bond_angstrom": 2.44, "share_of_its_oxygens_on_Si": 0.31, "share_of_its_oxygens_on_Hf": 0.76}}, "Si_O_Si_bridges": 43, "oxygens_on_one_Si": 11, "O_O_bonds": 0}, "structure_from_the_learned_potentials": {"cell_angstrom": [10.5, 10.5, 29.0], "elements": "O O Si O O Si O Si Si O O O Si O O O O O O O O O O Si O O O O O Si Si O Si Si O O O O Si O O O O Si Si O Si Si Si O O Si Si O Si O O O Si O O O Si O Si O O Si O O O Si O O Hf O O O Hf O Hf O O O O O O Hf O O Hf O O O O O Hf O Hf O Hf O Hf O Hf Hf O Hf Hf Hf O Hf O O Hf O O Hf O Hf O Hf O O O O O O O O Hf Hf O Hf O O O O Hf O Hf O O O O O La O O La O Hg La La O O O La O O La O Hg", "tags": "1011100100000111101111000110011001011110001000101000001011010010000110101212212112111221121111211222112222122221212121221122122111121112222112121111111111111111111", "positions_angstrom": [[6.613, 7.008, 10.962], [4.267, 9.809, 8.628], [2.321, 3.998, 10.708], [9.999, 1.681, 12.359], [0.995, 3.817, 11.617], [1.011, 0.326, 6.58], [6.202, 9.382, 6.707], [9.681, 4.512, 15.22], [4.406, 6.244, 7.049], [1.91, 1.123, 5.479], [3.037, 5.492, 7.44], [6.726, 3.792, 5.019], [10.164, 8.204, 6.468], [0.939, 6.438, 9.996], [8.928, 5.996, 14.992], [3.396, 2.797, 11.111], [8.888, 3.76, 11.188], [7.624, 4.59, 7.438], [2.28, 8.367, 9.699], [3.432, 3.545, 14.655], [2.962, 5.462, 10.896], [2.646, 0.435, 10.29], [8.337, 10.475, 7.698], [10.288, 6.881, 9.009], [7.386, 8.302, 8.746], [1.879, 3.835, 9.152], [7.345, 9.537, 11.013], [5.408, 3.419, 7.301], [9.9, 5.67, 8.003], [3.487, 1.197, 11.45], [6.646, 0.334, 11.789], [10.489, 1.35, 7.286], [3.357, 1.663, 6.006], [2.406, 7.077, 10.834], [8.288, 2.269, 6.366], [9.942, 4.166, 13.609], [4.858, 9.335, 15.249], [5.097, 5.718, 12.731], [7.6, 8.09, 10.298], [9.252, 4.658, 5.516], [2.946, 2.609, 7.286], [0.332, 9.541, 5.854], [5.018, 0.598, 11.607], [2.288, 4.052, 7.615], [7.985, 3.82, 6.047], [8.599, 2.178, 9.002], [7.87, 2.876, 10.286], [4.647, 9.438, 7.086], [2.723, 9.792, 9.148], [0.233, 6.815, 5.832], [1.908, 10.267, 7.804], [6.268, 4.406, 8.29], [8.918, 1.454, 7.604], [4.84, 5.424, 5.683], [5.298, 7.103, 11.96], [10.433, 8.205, 8.082], [5.828, 8.2, 13.068], [6.646, 3.821, 9.732], [7.622, 9.087, 7.361], [9.124, 7.385, 10.283], [4.16, 0.255, 6.233], [5.475, 5.844, 8.258], [10.101, 3.257, 12.235], [4.175, 7.852, 6.839], [10.364, 5.351, 6.471], [8.543, 8.26, 6.308], [1.026, 4.237, 6.614], [6.005, 8.386, 14.652], [7.529, 8.684, 15.201], [4.233, 2.712, 5.089], [7.256, 1.665, 11.112], [5.255, 3.833, 5.704], [8.177, 10.248, 19.446], [6.81, 0.71, 23.92], [6.861, 3.058, 16.557], [6.813, 4.21, 23.93], [1.558, 0.708, 23.921], [9.555, 7.195, 17.418], [2.854, 9.45, 23.552], [2.124, 5.379, 18.803], [6.636, 5.84, 19.424], [9.58, 2.458, 22.161], [7.127, 5.285, 17.463], [9.811, 9.208, 13.629], [0.859, 2.198, 17.891], [9.251, 7.71, 23.973], [6.858, 5.956, 21.969], [7.798, 6.831, 16.447], [7.386, 7.869, 18.472], [6.854, 9.46, 21.963], [3.624, 6.018, 19.868], [8.254, 4.714, 19.782], [5.269, 4.662, 20.327], [2.988, 7.929, 19.578], [6.859, 2.466, 21.967], [2.887, 0.538, 19.536], [9.37, 8.945, 18.451], [1.606, 5.954, 21.969], [2.856, 2.454, 23.554], [6.81, 7.711, 23.922], [8.471, 0.1, 14.878], [0.878, 9.522, 18.063], [8.106, 9.456, 23.547], [4.326, 9.452, 22.161], [0.192, 0.708, 22.447], [8.107, 2.456, 23.551], [5.131, 9.933, 18.208], [8.107, 5.957, 23.554], [2.855, 5.952, 23.556], [0.192, 7.707, 22.448], [4.0, 7.704, 23.979], [4.685, 1.477, 18.714], [4.004, 4.202, 23.981], [4.78, 6.25, 18.324], [5.441, 7.704, 22.451], [0.026, 7.995, 20.1], [4.329, 5.954, 22.168], [1.612, 2.276, 19.781], [1.558, 7.704, 23.924], [0.195, 4.207, 22.451], [3.357, 2.988, 19.126], [1.738, 9.436, 19.872], [9.251, 0.704, 23.972], [9.578, 9.458, 22.155], [8.725, 3.504, 16.028], [3.999, 0.699, 23.974], [1.609, 2.464, 21.967], [3.347, 6.084, 15.854], [9.262, 10.057, 16.784], [0.356, 0.694, 20.363], [4.567, 5.153, 14.538], [5.446, 4.206, 22.455], [10.184, 1.148, 15.054], [0.668, 0.615, 16.673], [0.276, 3.77, 20.314], [4.331, 2.457, 22.167], [1.605, 9.455, 21.965], [9.254, 4.205, 23.974], [5.44, 0.704, 22.449], [5.685, 0.721, 20.389], [6.372, 9.388, 19.677], [1.562, 4.207, 23.929], [2.436, 0.35, 15.917], [9.579, 5.957, 22.165], [6.05, 4.065, 15.112], [1.568, 7.424, 12.235], [3.894, 8.011, 17.022], [2.814, 0.875, 12.898], [7.031, 0.258, 13.336], [8.287, 2.312, 19.947], [5.843, 6.946, 15.464], [0.972, 10.415, 13.221], [4.377, 1.175, 14.832], [10.362, 5.682, 19.046], [5.63, 7.581, 20.392], [6.588, 2.464, 18.515], [4.645, 2.246, 16.842], [10.039, 7.084, 12.773], [3.985, 7.644, 11.24], [0.498, 4.717, 16.111], [2.557, 3.974, 16.796], [7.075, 1.269, 15.744], [10.164, 0.043, 10.504]]}, "structure_after_r2SCAN": {"cell_angstrom": [10.5, 10.5, 29.0], "elements": "O O Si O O Si O Si Si O O O Si O O O O O O O O O O Si O O O O O Si Si O Si Si O O O O Si O O O O Si Si O Si Si Si O O Si Si O Si O O O Si O O O Si O Si O O Si O O O Si O O Hf O O O Hf O Hf O O O O O O Hf O O Hf O O O O O Hf O Hf O Hf O Hf O Hf Hf O Hf Hf Hf O Hf O O Hf O O Hf O Hf O Hf O O O O O O O O Hf Hf O Hf O O O O Hf O Hf O O O O O La O O La O Hg La La O O O La O O La O Hg", "tags": "1011100100000111101111000110011001011110001000101000001011010010000110101212212112111221121111211222112222122221212121221122122111121112222112121111111111111111111", "positions_angstrom": [[6.663, 6.956, 10.917], [4.267, 9.809, 8.628], [2.394, 4.011, 10.622], [10.291, 1.675, 12.222], [1.107, 3.961, 11.615], [1.011, 0.326, 6.58], [6.202, 9.382, 6.707], [9.753, 4.402, 15.166], [4.406, 6.244, 7.049], [1.91, 1.123, 5.479], [3.037, 5.492, 7.44], [6.726, 3.792, 5.019], [10.164, 8.204, 6.468], [0.872, 6.443, 10.095], [8.998, 5.863, 14.876], [3.436, 2.78, 10.97], [8.995, 3.753, 11.144], [7.624, 4.59, 7.438], [2.262, 8.326, 9.623], [3.474, 3.412, 14.506], [3.056, 5.476, 10.68], [2.576, 0.381, 10.3], [8.337, 10.475, 7.698], [10.288, 6.881, 9.009], [7.386, 8.302, 8.746], [1.81, 3.815, 9.125], [7.481, 9.557, 10.973], [5.408, 3.419, 7.301], [9.9, 5.67, 8.003], [3.549, 1.184, 11.336], [6.655, 0.345, 11.715], [10.489, 1.35, 7.286], [3.357, 1.663, 6.006], [2.507, 7.078, 10.758], [8.288, 2.269, 6.366], [10.067, 4.053, 13.56], [4.951, 9.202, 15.2], [5.051, 5.657, 12.596], [7.612, 8.059, 10.28], [9.252, 4.658, 5.516], [2.946, 2.609, 7.286], [0.332, 9.541, 5.854], [5.1, 0.59, 11.279], [2.288, 4.052, 7.615], [7.985, 3.82, 6.047], [8.599, 2.178, 9.002], [7.912, 2.896, 10.281], [4.647, 9.438, 7.086], [2.723, 9.773, 9.129], [0.233, 6.815, 5.832], [1.908, 10.267, 7.804], [6.268, 4.406, 8.29], [8.918, 1.454, 7.604], [4.84, 5.424, 5.683], [5.317, 7.049, 11.87], [10.433, 8.205, 8.082], [5.834, 8.146, 12.967], [6.672, 3.82, 9.74], [7.622, 9.087, 7.361], [9.138, 7.398, 10.251], [4.16, 0.255, 6.233], [5.475, 5.844, 8.258], [10.241, 3.261, 12.141], [4.175, 7.852, 6.839], [10.364, 5.351, 6.471], [8.543, 8.26, 6.308], [1.026, 4.237, 6.614], [6.05, 8.239, 14.554], [7.602, 8.548, 15.02], [4.233, 2.712, 5.089], [7.402, 1.675, 11.177], [5.255, 3.833, 5.704], [8.268, 10.038, 19.285], [6.92, 0.492, 23.764], [6.932, 3.033, 16.493], [6.924, 3.991, 23.774], [1.669, 0.49, 23.764], [9.65, 7.051, 17.254], [2.965, 9.232, 23.395], [2.217, 5.233, 18.656], [6.716, 5.632, 19.297], [9.691, 2.239, 22.004], [7.207, 5.102, 17.26], [9.906, 9.082, 13.088], [0.992, 1.988, 17.709], [9.362, 7.491, 23.816], [6.969, 5.738, 21.812], [7.859, 6.721, 16.346], [7.462, 7.68, 18.282], [6.965, 9.241, 21.806], [3.72, 5.82, 19.748], [8.337, 4.5, 19.576], [5.368, 4.452, 20.166], [3.099, 7.751, 19.412], [6.97, 2.248, 21.81], [3.001, 0.34, 19.415], [9.499, 8.739, 18.352], [1.717, 5.736, 21.812], [2.967, 2.235, 23.398], [6.921, 7.492, 23.765], [8.405, -0.006, 14.902], [0.993, 9.355, 17.892], [8.217, 9.238, 23.39], [4.437, 9.234, 22.004], [0.303, 0.489, 22.29], [8.218, 2.237, 23.394], [5.216, 9.757, 18.076], [8.218, 5.738, 23.397], [2.966, 5.733, 23.399], [0.302, 7.488, 22.291], [4.111, 7.485, 23.822], [4.775, 1.3, 18.622], [4.115, 3.984, 23.824], [4.859, 6.035, 18.177], [5.552, 7.486, 22.294], [0.123, 7.804, 19.916], [4.44, 5.736, 22.011], [1.693, 2.062, 19.654], [1.669, 7.485, 23.767], [0.306, 3.989, 22.294], [3.425, 2.813, 19.019], [1.849, 9.249, 19.734], [9.362, 0.486, 23.815], [9.689, 9.24, 21.999], [8.795, 3.316, 15.859], [4.11, 0.48, 23.817], [1.72, 2.245, 21.811], [3.418, 5.907, 15.717], [9.324, 9.893, 16.662], [0.446, 0.466, 20.188], [4.622, 5.0, 14.41], [5.556, 3.988, 22.298], [10.196, 0.897, 14.852], [0.713, 0.418, 16.537], [0.36, 3.545, 20.133], [4.442, 2.238, 22.011], [1.716, 9.236, 21.808], [9.365, 3.986, 23.818], [5.551, 0.486, 22.292], [5.811, 0.527, 20.233], [6.463, 9.192, 19.529], [1.673, 3.988, 23.772], [2.396, 0.112, 15.61], [9.69, 5.738, 22.008], [6.066, 3.792, 14.916], [1.782, 7.393, 12.224], [3.918, 7.823, 16.933], [3.057, 0.859, 12.831], [6.928, 0.233, 13.28], [8.378, 2.1, 19.826], [5.924, 6.773, 15.3], [1.308, 10.271, 13.484], [4.615, 1.1, 14.723], [10.443, 5.459, 18.86], [5.736, 7.366, 20.228], [6.642, 2.333, 18.392], [4.67, 2.089, 16.74], [10.277, 6.752, 12.574], [4.083, 7.658, 11.062], [0.53, 4.596, 16.108], [2.656, 3.803, 16.724], [7.136, 1.153, 15.74], [9.843, -0.105, 11.166]]}, "run_times": ["melt and quench of 2 cells with the learned potential PET-MAD, 64 runs (163 atoms): 2,840 to 6,545 s each on 4 vCPUs (AMD EPYC, Intel Xeon).", "r²SCAN relaxation, 112 runs (163 atoms): 130 to 1,193 s each on 16 vCPUs (AMD EPYC, Intel Xeon).", "HSE06 single point, 4 runs (163 atoms): 837 to 1,008 s each on 16 vCPUs (Intel Xeon)."]}